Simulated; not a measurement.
{"subject": "Diffusion of Mo in place of Co, with one Co vacancy, along the Σ5 (310)[001] symmetric tilt boundary of CoSi2 (fluorite)", "series": ["Vacancies, alone or with a guest, diffusing along the Σ5 (310)[001] symmetric tilt boundary of CoSi2 (fluorite), in which the moving element changes", "Diffusion of Mo in place of Co, with one Co vacancy, along grain boundaries of CoSi2 (fluorite), in which the boundary changes"], "method": "Plane-wave PAW r²SCAN, at a cutoff of 510 eV, with no spin–orbit coupling, zero-point energy, tunnelling or entropy. The periodic cell has 174 sites and one defect, 8.4 Å from its images. Its size is fixed, as are the atoms at its second boundary, 12.4 Å away. The perfect crystal's cell has 96 sites, and meshes that are about as dense. A learned potential proposed the defect's forms and the hops between them, some of several atoms at once, within about 4.5 Å of the boundary. An optimiser of ours then relaxed on r²SCAN's forces the forms that might be lowest, and the forms and saddles of the lowest routes, aiming at 0.03 eV/Å, on 4 k-points and with a Gaussian smearing of 0.25 eV. Those runs had no spin. It passed by those of the host's hops that the potential, corrected by the case's DFT results, put about 0.3 eV or more under their route's top. For some lesser hop it found only a path that stays under the route's top, and no saddle. Hops in which atoms pass from site to site in a ring round the cell, or that take an antisite about half its width from the rest of the defect, were left out. Each relaxed hop was traced from end to end, in steps that move no atom by more than about 1 Å, so a short one may have no points but its ends and its top. No frequencies were calculated. Each energy is a single point on 26 k-points, with a search for lower electronic states, extrapolated from a smearing of 0.15 eV. There the program solves a few k-points and interpolates to the rest, and the search's trials take a coarser mesh. The other methods are such single points on r²SCAN's deciding structures, on 26 k-points, scaled to their own volume of CoSi2: PBEsol (390 eV, lengths × 0.9993) and RPBE (390 eV, lengths × 1.0144). Lengths, charges and moments are r²SCAN's. A route is a chain of hops that carries Mo on without end, at least partly along the named direction, and its migration barrier is its highest point over that defect's lowest form. A guest and its vacancy or extra atom travel together, within about half the cell's width, so routes on which they part are left out. Of the host's atoms only Co was sent from site to site, so forms and routes with antisites weren't sought, though any that turned up count. They could raise or lower the barrier. Each migration barrier counts from the lowest state in its own cell, so where the boundary binds the mover it can have a higher one than the crystal and still carry more.", "known_errors": "In random cases without a gap, a second search, twice as hard and on another potential, changed the easiest direction's value by 0.03 eV on average (2% of the mean value), and by over 0.1 eV in 4 of 32, and the other direction's by 0.02 eV on average (1% of the mean value), and by over 0.1 eV in 3 of 32. In tests, mostly of metals' grain boundaries, a new search in a cell of about twice the area changed the easiest direction's value by 0.15 eV on average (8% of the mean value), and by over 0.1 eV in 7 of 12, and the other direction's by 0.13 eV on average (6% of the mean value), and by over 0.1 eV in 3 of 11. One ordered boundary or interface at 0 K isn't a real one, which is more disordered and has many routes. ", "lab_check": "Too few measurements could be compared to pass or fail our migration barriers in conducting compounds. The mean error of r²SCAN was 1.56 eV for 3 loosely measured activation energies of guests in films of TiN (205% of their size, with all of ours too high). Such measurements disagree widely, and a film may have open gaps between its grains.", "clean_boundary": {"method": "r²SCAN", "crystal": "fluorite", "sigma": 5, "disorientation_deg": 36.87, "energy_J_m2": 1.29, "excess_volume_A": 0.22, "roomiest_hole_radius_A": 2.49, "roomiest_hole_radius_in_the_bulk_A": 2.3, "repeat_in_coincidence_cells": 2, "found_by": "A search of 6,984 trials on interatomic potentials, ranked by the learned PET-MAD, varied the grains' slide, the boundary's number of atoms and its repeat, at the crystal's composition. r²SCAN relaxed the lowest candidates, and this is the lowest of those that ended soundly, or the simplest that ties with it. Another form lies within 3% of its energy."}, "doubts": ["At the boundary a lone Co vacancy's lowest form has antisites in r²SCAN. Those weren't sought systematically beside the guest, so the pair may be only metastable, and its values don't compare with that vacancy's.", "Some of these results are doubtful; see the notes after them."], "in_the_perfect_crystal": [{"defect": "Mo in place of Co, with one Co vacancy", "searched": {"PET-MAD": {"starts": 108, "forms": 53, "paths": 262}, "r²SCAN": {"forms": 8, "paths": 6, "further_tops_looked_at": 5}}, "forms": [{"form": "A", "Mo": {"neighbours_A": {"Si": [2.4, 2.4, 2.41, 2.49, 2.5, 2.5, 2.52, 2.54], "Co": [2.65, 2.66, 2.7, 2.7, 2.71]}, "next_atom_beyond_those_A": 4.19, "Voronoi_volume_A3": 11.5, "from_the_nearest_Co_site_A": 2.55, "Bader_charge_e": 0.15}, "emptiest_Co_site_before_it_was_emptied": {"neighbours_A": {"Si": [2.3, 2.3, 2.3, 2.3, 2.3, 2.3, 2.3, 2.3]}, "next_atom_beyond_those_A": 3.76, "Voronoi_volume_A3": 10.6}, "nearest_atom_to_that_site_now_A": 1.99, "Mo_to_that_A": 4.52, "over_the_lowest_form_eV": {"r²SCAN": 0.0}}, {"form": "B", "Mo": {"neighbours_A": {"Si": [2.34, 2.34, 2.45, 2.45, 2.45, 2.45, 2.55, 2.55], "Co": [2.7, 2.7, 2.71, 2.71]}, "next_atom_beyond_those_A": 4.32, "Voronoi_volume_A3": 11.6, "from_the_nearest_Co_site_A": 2.57, "Bader_charge_e": 0.01}, "emptiest_Co_site_before_it_was_emptied": {"neighbours_A": {"Si": [2.3, 2.3, 2.3, 2.3, 2.3, 2.3, 2.3, 2.3]}, "next_atom_beyond_those_A": 3.76, "Voronoi_volume_A3": 10.6}, "nearest_atom_to_that_site_now_A": 2.29, "Mo_to_that_A": 2.57, "over_the_lowest_form_eV": {"r²SCAN": 0.21}}, {"form": "C", "Mo": {"neighbours_A": {"Si": [2.37, 2.37, 2.42, 2.42, 2.61, 2.62, 2.62, 2.63]}, "next_atom_beyond_those_A": 3.23, "Voronoi_volume_A3": 13.9, "from_the_nearest_Co_site_A": 0.57, "Bader_charge_e": -0.12}, "emptiest_Co_site_before_it_was_emptied": {"neighbours_A": {"Si": [2.3, 2.3, 2.3, 2.3, 2.3, 2.3, 2.3, 2.3]}, "next_atom_beyond_those_A": 3.76, "Voronoi_volume_A3": 10.6}, "nearest_atom_to_that_site_now_A": 1.98, "Mo_to_that_A": 3.41, "over_the_lowest_form_eV": {"r²SCAN": 0.63}}, {"form": "D", "Mo": {"neighbours_A": {"Si": [2.38, 2.38, 2.38, 2.53, 2.58, 2.61, 2.61, 2.62, 2.65], "Co": [2.68, 2.68, 2.73, 2.73, 2.84]}, "next_atom_beyond_those_A": 4.24, "Voronoi_volume_A3": 11.5, "from_the_nearest_Co_site_A": 2.35, "Bader_charge_e": 0.18}, "antisites": ["Si on Co, 3.8 Å from the empty site"], "atoms_between_sites": ["Mo"], "element_of_the_empty_site": "Co", "emptiest_Co_site_before_it_was_emptied": {"neighbours_A": {"Si": [2.3, 2.3, 2.3, 2.3, 2.3, 2.3, 2.3, 2.3]}, "next_atom_beyond_those_A": 3.76, "Voronoi_volume_A3": 10.6}, "nearest_atom_to_that_site_now_A": 1.92, "Mo_to_that_A": 4.4, "host_atoms_well_off_their_sites": 1, "over_the_lowest_form_eV": {"r²SCAN": 1.28}}, {"form": "E", "Mo": {"neighbours_A": {"Si": [2.4, 2.4, 2.42, 2.45, 2.56, 2.58, 2.59, 2.59, 2.61], "Co": [2.67, 2.67, 2.72, 2.72, 2.87]}, "next_atom_beyond_those_A": 4.14, "Voronoi_volume_A3": 11.4, "from_the_nearest_Co_site_A": 2.4, "Bader_charge_e": 0.18}, "antisites": ["Co on Si, 2.3 Å from the empty site", "Si on Co, 3.8 Å from the empty site"], "atoms_between_sites": ["Mo"], "element_of_the_empty_site": "Co", "emptiest_Co_site_before_it_was_emptied": {"neighbours_A": {"Si": [2.3, 2.3, 2.3, 2.3, 2.3, 2.3, 2.3, 2.3]}, "next_atom_beyond_those_A": 3.76, "Voronoi_volume_A3": 10.6}, "nearest_atom_to_that_site_now_A": 0.09, "Mo_to_that_A": 2.4, "host_atoms_well_off_their_sites": 2, "over_the_lowest_form_eV": {"r²SCAN": 1.7}}], "main_hops": [{"hop": 1, "between_forms": ["C", "B"], "atoms_that_move_A": [["Mo", 2.01]], "Mo_at_the_top": {"neighbours_A": {"Si": [2.3, 2.3, 2.33, 2.33]}, "next_atom_beyond_those_A": 2.78, "Voronoi_volume_A3": 14.3, "Bader_charge_e": -0.07}, "top_over_its_two_ends_eV": {"r²SCAN": [1.7, 2.11]}, "top_over_the_lowest_form_eV": {"r²SCAN": 2.32}}, {"hop": 2, "between_forms": ["E", "one that isn't listed"], "atoms_that_move_A": [["Si", 2.17], ["Co", 2.16]], "Si_at_the_top": {"neighbours_A": {"Co": [2.34], "Si": [2.37, 2.39, 2.43, 2.62, 2.72, 2.72, 2.98], "Mo": [2.55]}, "next_atom_beyond_those_A": 3.38, "Voronoi_volume_A3": 13.9, "Bader_charge_e": -0.1}, "top_over_the_lowest_form_eV": {"r²SCAN": 2.35}}, {"hop": 3, "between_forms": ["D", "E"], "atoms_that_move_A": [["Co", 2.17]], "Co_at_the_top": {"neighbours_A": {"Si": [2.24, 2.29, 2.34, 2.37]}, "next_atom_beyond_those_A": 2.67, "Voronoi_volume_A3": 15.2, "Bader_charge_e": -0.29, "moment_muB": 0.59}, "top_over_its_two_ends_eV": {"r²SCAN": [1.13, 0.71]}, "top_over_the_lowest_form_eV": {"r²SCAN": 2.41}}], "lowest_route_in_any_direction": {"hops_in_a_repeat": 20, "repeat_A": 3.76, "highest_hop": 3, "migration_barrier_eV": {"r²SCAN": 2.41, "PBEsol": 2.21, "RPBE": 1.96}}}], "at_the_boundary": [{"defect": "Mo in place of Co, with one Co vacancy", "searched": {"PET-MAD": {"starts": 683, "forms": 607, "paths": 396}, "r²SCAN": {"forms": 64, "paths": 37, "further_tops_looked_at": 18}}, "forms": [{"form": "A", "Mo": {"height_A": 0.03, "neighbours_A": {"Si": [2.51, 2.51, 2.52, 2.54, 2.55, 2.61, 2.63, 2.72, 2.73], "Co": [2.79, 2.79, 2.82, 2.85, 2.88]}, "next_atom_beyond_those_A": 4.1, "Voronoi_volume_A3": 12.8, "from_the_nearest_Co_site_A": 2.64, "Bader_charge_e": 0.47}, "antisites": ["Si on Co, 2.3 Å from the empty site"], "atoms_between_sites": ["Mo"], "element_of_the_empty_site": "Si", "emptiest_Co_site_before_it_was_emptied": {"height_A": 0.45, "neighbours_A": {"Si": [2.23, 2.28, 2.3, 2.33, 2.34, 2.37], "Co": [2.64]}, "next_atom_beyond_those_A": 2.96, "Voronoi_volume_A3": 12.8}, "nearest_atom_to_that_site_now_A": 1.8, "Mo_to_that_A": 3.13, "host_atoms_well_off_their_sites": 1, "over_the_lowest_form_eV": {"r²SCAN": 0.0}}, {"form": "B", "Mo": {"height_A": 0.03, "neighbours_A": {"Si": [2.51, 2.52, 2.53, 2.53, 2.55, 2.61, 2.62, 2.68, 2.69], "Co": [2.78, 2.8, 2.82, 2.83, 2.86]}, "next_atom_beyond_those_A": 4.01, "Voronoi_volume_A3": 12.8, "from_the_nearest_Co_site_A": 2.64, "Bader_charge_e": 0.49}, "antisites": ["Si on Co, 2.3 Å from the empty site"], "atoms_between_sites": ["Mo"], "element_of_the_empty_site": "Si", "emptiest_Co_site_before_it_was_emptied": {"height_A": 0.45, "neighbours_A": {"Si": [2.23, 2.28, 2.3, 2.33, 2.34, 2.37], "Co": [2.64]}, "next_atom_beyond_those_A": 2.96, "Voronoi_volume_A3": 12.8}, "nearest_atom_to_that_site_now_A": 1.86, "Mo_to_that_A": 3.09, "host_atoms_well_off_their_sites": 1, "over_the_lowest_form_eV": {"r²SCAN": 0.05}}, {"form": "C", "Mo": {"height_A": 0.07, "neighbours_A": {"Si": [2.4, 2.48, 2.6, 2.63, 2.7, 2.89, 3.04], "Co": [2.5, 2.53, 2.61, 2.68]}, "next_atom_beyond_those_A": 3.65, "Voronoi_volume_A3": 14.3, "from_the_nearest_Co_site_A": 0.11, "Bader_charge_e": 0.55}, "emptiest_Co_site_before_it_was_emptied": {"height_A": 0.45, "neighbours_A": {"Si": [2.23, 2.28, 2.3, 2.33, 2.34, 2.37], "Co": [2.64]}, "next_atom_beyond_those_A": 2.96, "Voronoi_volume_A3": 12.8}, "nearest_atom_to_that_site_now_A": 1.81, "Mo_to_that_A": 4.24, "over_the_lowest_form_eV": {"r²SCAN": 1.06}}, {"form": "D", "Mo": {"height_A": 0.01, "neighbours_A": {"Si": [2.49, 2.5, 2.56, 2.56, 2.56, 2.57, 2.58, 2.64], "Co": [2.77, 2.82, 2.85, 2.88, 2.88]}, "next_atom_beyond_those_A": 4.03, "Voronoi_volume_A3": 13.3, "from_the_nearest_Co_site_A": 2.65, "Bader_charge_e": 0.5}, "antisites": ["Si on Co, 3.6 Å from the empty site"], "atoms_between_sites": ["Mo"], "element_of_the_empty_site": "Co", "emptiest_Co_site_before_it_was_emptied": {"height_A": 0.45, "neighbours_A": {"Si": [2.23, 2.28, 2.3, 2.33, 2.34, 2.37], "Co": [2.64]}, "next_atom_beyond_those_A": 2.96, "Voronoi_volume_A3": 12.8}, "nearest_atom_to_that_site_now_A": 2.12, "Mo_to_that_A": 3.01, "host_atoms_well_off_their_sites": 1, "over_the_lowest_form_eV": {"r²SCAN": 1.54}}, {"form": "E", "Mo": {"height_A": 1.44, "neighbours_A": {"Si": [2.47, 2.5, 2.5, 2.51, 2.52, 2.59, 2.92, 2.98, 3.02], "Co": [2.79, 2.81, 2.96, 3.01]}, "next_atom_beyond_those_A": 3.47, "Voronoi_volume_A3": 14.3, "from_the_nearest_Co_site_A": 1.23, "Bader_charge_e": 0.36}, "emptiest_Co_site_before_it_was_emptied": {"height_A": 1.12, "neighbours_A": {"Si": [2.18, 2.29, 2.32, 2.33, 2.34, 2.35, 2.38], "Co": [2.64]}, "next_atom_beyond_those_A": 3.4, "Voronoi_volume_A3": 11.1}, "nearest_atom_to_that_site_now_A": 1.86, "Mo_to_that_A": 1.87, "over_the_lowest_form_eV": {"r²SCAN": 1.67}}, {"form": "F", "Mo": {"height_A": 1.54, "neighbours_A": {"Si": [2.41, 2.43, 2.58, 2.59, 2.6, 2.65, 2.67, 2.73], "Co": [2.58, 2.77, 2.77, 3.01]}, "next_atom_beyond_those_A": 3.15, "Voronoi_volume_A3": 13.3, "from_the_nearest_Co_site_A": 1.12, "Bader_charge_e": 0.35}, "emptiest_Co_site_before_it_was_emptied": {"height_A": 2.04, "neighbours_A": {"Si": [2.25, 2.26, 2.26, 2.27, 2.33, 2.36, 2.39], "Co": [2.56]}, "next_atom_beyond_those_A": 2.96, "Voronoi_volume_A3": 10.9}, "nearest_atom_to_that_site_now_A": 2.11, "Mo_to_that_A": 2.46, "over_the_lowest_form_eV": {"r²SCAN": 2.05}}, {"form": "G", "Mo": {"height_A": 1.04, "neighbours_A": {"Si": [2.39, 2.39, 2.45, 2.46, 2.48, 2.51], "Co": [2.69, 2.71, 2.71, 2.8, 2.99]}, "next_atom_beyond_those_A": 3.37, "Voronoi_volume_A3": 14.0, "from_the_nearest_Co_site_A": 2.32, "moment_muB": -0.03}, "emptiest_Co_site_before_it_was_emptied": {"height_A": 0.45, "neighbours_A": {"Si": [2.23, 2.28, 2.3, 2.33, 2.34, 2.37], "Co": [2.64]}, "next_atom_beyond_those_A": 2.96, "Voronoi_volume_A3": 12.8}, "nearest_atom_to_that_site_now_A": 1.56, "Mo_to_that_A": 3.83, "host_atoms_well_off_their_sites": 1, "over_the_lowest_form_eV": {"r²SCAN": 2.5}}, {"form": "H", "Mo": {"height_A": 0.83, "neighbours_A": {"Si": [2.39, 2.4, 2.48, 2.48, 2.74, 2.82, 2.9], "Co": [2.55, 2.75]}, "next_atom_beyond_those_A": 3.07, "Voronoi_volume_A3": 15.0, "from_the_nearest_Co_site_A": 2.14, "Bader_charge_e": 0.3}, "antisites": ["Mo on Si, 2.3 Å from the empty site", "Si on Co, 3.6 Å from the empty site"], "element_of_the_empty_site": "Co", "emptiest_Co_site_before_it_was_emptied": {"height_A": 0.45, "neighbours_A": {"Si": [2.23, 2.28, 2.3, 2.33, 2.34, 2.37], "Co": [2.64]}, "next_atom_beyond_those_A": 2.96, "Voronoi_volume_A3": 12.8}, "nearest_atom_to_that_site_now_A": 1.99, "Mo_to_that_A": 2.18, "host_atoms_well_off_their_sites": 1, "over_the_lowest_form_eV": {"r²SCAN": 2.86}}], "main_hops": [{"hop": 1, "between_forms": ["C", "G"], "atoms_that_move_A": [["Mo", 2.35], ["Co", 1.3], ["Si", 0.85]], "Mo_at_the_top": {"height_A": 0.38, "neighbours_A": {"Co": [2.35, 2.45, 2.63, 2.68], "Si": [2.4, 2.42, 2.68]}, "next_atom_beyond_those_A": 3.12, "Voronoi_volume_A3": 15.8, "Bader_charge_e": 0.57}, "top_over_its_two_ends_eV": {"r²SCAN": [2.95, 1.51]}, "top_over_the_lowest_form_eV": {"r²SCAN": 4.02}}, {"hop": 2, "between_forms": ["one that isn't listed", "one that isn't listed"], "atoms_that_move_A": [["Co", 3.18]], "Co_at_the_top": {"height_A": 0.93, "neighbours_A": {"Si": [2.17, 2.21, 2.28, 2.49, 2.59, 2.65, 2.69], "Co": [2.5, 2.69]}, "next_atom_beyond_those_A": 2.88, "Voronoi_volume_A3": 12.2, "Bader_charge_e": -0.63}, "top_over_the_lowest_form_eV": {"r²SCAN": 4.16}}, {"hop": 3, "between_forms": ["F", "E"], "atoms_that_move_A": [["Co", 3.62]], "Co_at_the_top": {"height_A": 1.46, "neighbours_A": {"Si": [2.14, 2.16, 2.18, 2.23], "Co": [2.45, 2.65]}, "next_atom_beyond_those_A": 2.76, "Voronoi_volume_A3": 12.6, "Bader_charge_e": -0.69, "moment_muB": 0.56}, "top_over_its_two_ends_eV": {"r²SCAN": [2.17, 2.56]}, "top_over_the_lowest_form_eV": {"r²SCAN": 4.23}}, {"hop": 4, "between_forms": ["D", "H"], "atoms_that_move_A": [["Mo", 2.72]], "Mo_at_the_top": {"height_A": 0.31, "neighbours_A": {"Si": [2.32, 2.36, 2.45, 2.57, 2.75, 2.88], "Co": [2.66, 2.85]}, "next_atom_beyond_those_A": 3.06, "Voronoi_volume_A3": 15.4, "Bader_charge_e": 0.24}, "top_over_its_two_ends_eV": {"r²SCAN": [2.89, 1.58]}, "top_over_the_lowest_form_eV": {"r²SCAN": 4.43}}], "lowest_route_along_[001]": {"hops_in_a_repeat": 40, "repeat_A": {"[001]": 10.63, "[1-30]": 0.0}, "highest_hop": 3, "migration_barrier_eV": {"r²SCAN": 4.23, "PBEsol": 3.86, "RPBE": 3.57}}, "lowest_route_along_[1-30]": {"hops_in_a_repeat": 26, "repeat_A": {"[001]": 0.0, "[1-30]": 8.4}, "highest_hop": 4, "migration_barrier_eV": {"r²SCAN": 4.43, "PBEsol": 4.05, "RPBE": 3.66}}}], "result": {"in the perfect crystal": {"migration_barrier_eV": {"r²SCAN": 2.41, "PBEsol": 2.21, "RPBE": 1.96}}, "along [001]": {"migration_barrier_eV": {"r²SCAN": 4.23, "PBEsol": 3.86, "RPBE": 3.57}}, "along [1-30]": {"migration_barrier_eV": {"r²SCAN": 4.43, "PBEsol": 4.05, "RPBE": 3.66}}, "segregation_energy_eV_negative_if_bound": {"r²SCAN": -3.64, "PBEsol": -3.18, "RPBE": -2.91}, "easiest_top_over_the_lowest_state_in_the_perfect_crystal_eV": {"r²SCAN": 0.59, "PBEsol": 0.68, "RPBE": 0.66}, "easiest_direction_less_the_perfect_crystal_eV": {"r²SCAN": 1.81, "PBEsol": 1.65, "RPBE": 1.62}, "agreement": "The methods agree on the sign. In r²SCAN, PBEsol and RPBE the migration barrier is higher along the boundary. They span 0.19 eV, or 10% of the largest.", "with_the_segregation_energy_counted": {"about": "That difference plus the segregation energy is the change in the activation energy of the flux that this defect carries, while it's dilute and in equilibrium with the perfect crystal. A strongly bound one soon fills its sites, and then gains less. Another defect may carry more.", "easiest_direction_less_the_perfect_crystal_eV": {"r²SCAN": -1.82, "PBEsol": -1.54, "RPBE": -1.29}, "agreement": "The methods agree on the sign. In r²SCAN, PBEsol and RPBE that flux has a lower activation energy along the boundary. They span 0.53 eV, or 29% of the largest."}, "log10_rates": {"about": "The common logarithm of (kT/h) exp(−E/kT), per second, with that migration barrier as E. The prefactor is assumed, and entropies and correlation are left out, so it may be off by a few powers of ten. It's for a defect that is already there.", "at_100_C": {"easiest direction": {"r²SCAN": -44.2, "PBEsol": -39.2, "RPBE": -35.3, "spread": 8.9}, "perfect crystal": {"r²SCAN": -19.7, "PBEsol": -17.0, "RPBE": -13.6, "spread": 6.1}}, "at_400_C": {"easiest direction": {"r²SCAN": -18.5, "PBEsol": -15.8, "RPBE": -13.6, "spread": 4.9}, "perfect crystal": {"r²SCAN": -4.9, "PBEsol": -3.4, "RPBE": -1.5, "spread": 3.4}}}}, "structures": {"of": "Mo in place of Co, with one Co vacancy, at the boundary, relaxed in r²SCAN", "cell_A": [[10.6311, 0.0, 0.0], [0.0, 8.4046, 0.0], [0.0, 0.0, 24.8159]], "boundary_at_z_A": 12.41, "symbols": "Si Si Si Si Si Si Si Si Si Si Si Si Si Si Si Si Si Si Si Si Co Co Co Co Co Co Co Co Co Co Si Si Si Si Si Si Si Si Si Si Si Si Si Si Si Si Si Si Si Si Si Si Si Si Si Si Si Si Si Si Si Si Si Si Si Si Si Si Si Si Si Si Si Si Si Si Si Si Si Si Si Si Si Si Si Si Si Si Si Si Si Si Si Si Si Si Si Si Si Si Si Si Si Si Si Si Si Si Si Si Si Si Si Si Si Si Si Si Si Si Si Si Si Si Si Si Co Co Co Co Co Co Co Co Co Co Co Co Co Co Co Co Co Co Co Co Co Co Co Co Co Co Co Co Co Co Co Co Co Co Co Co Co Co Co Co Co Co Co Co Co Co Mo", "lowest_form_A": [[3.66, 7.07, 0.01], [0.06, 6.96, 0.96], [9.3, 2.71, 1.14], [1.3, 2.67, 1.15], [3.94, 2.69, 1.15], [6.72, 2.5, 1.17], [1.42, 0.26, 1.95], [9.24, 0.24, 1.96], [4.04, 0.05, 1.97], [6.64, 0.03, 1.98], [1.36, 8.12, 22.98], [9.35, 8.11, 22.99], [9.25, 2.19, 23.51], [1.4, 2.17, 23.52], [6.73, 2.35, 23.58], [3.94, 2.54, 23.59], [6.38, 4.64, 24.62], [8.87, 5.31, 24.75], [1.8, 5.15, 24.79], [7.25, 7.15, 24.79], [2.72, 0.79, 0.03], [8.02, 0.85, 0.06], [5.47, 6.51, 1.22], [7.83, 4.4, 1.83], [2.63, 4.32, 1.97], [8.08, 4.06, 22.85], [5.45, 6.57, 23.54], [0.08, 6.29, 23.7], [10.61, 3.74, 24.37], [4.04, 4.79, 24.64], [9.26, 6.0, 2.78], [1.36, 6.0, 2.82], [3.97, 5.98, 2.87], [6.68, 6.01, 3.0], [9.24, 3.53, 3.62], [6.62, 3.49, 3.66], [1.33, 3.52, 3.66], [3.98, 3.48, 3.67], [1.3, 0.99, 4.51], [3.99, 0.99, 4.49], [6.63, 0.99, 4.5], [9.32, 1.0, 4.52], [1.3, 6.88, 5.32], [3.97, 6.88, 5.34], [9.31, 6.88, 5.36], [6.64, 6.88, 5.37], [1.3, 4.36, 6.16], [9.29, 4.36, 6.16], [3.93, 4.36, 6.18], [6.67, 4.36, 6.2], [9.29, 1.84, 7.06], [1.31, 1.85, 7.04], [3.96, 1.82, 7.03], [6.66, 1.82, 7.04], [1.28, 7.72, 7.92], [9.31, 7.73, 7.93], [3.98, 7.72, 7.84], [6.64, 7.74, 7.9], [9.29, 5.22, 8.7], [1.3, 5.23, 8.68], [6.63, 5.2, 8.65], [3.99, 5.21, 8.64], [9.32, 2.69, 9.57], [3.96, 2.72, 9.45], [1.3, 2.71, 9.56], [6.61, 2.67, 9.5], [4.03, 0.17, 10.3], [6.63, 0.21, 10.57], [9.17, 0.26, 10.57], [1.37, 0.27, 10.5], [1.46, 6.05, 11.13], [9.14, 6.02, 11.14], [3.98, 6.07, 11.14], [6.62, 6.03, 11.16], [3.92, 3.65, 12.17], [1.46, 3.6, 12.14], [9.16, 3.61, 12.15], [3.69, 1.12, 12.45], [6.68, 3.52, 12.18], [10.63, 1.63, 13.48], [1.42, 5.74, 13.54], [9.18, 5.72, 13.55], [6.64, 5.78, 13.57], [3.98, 5.82, 13.57], [9.08, 8.21, 14.37], [1.54, 8.22, 14.39], [6.63, 8.31, 14.36], [4.1, 8.31, 14.46], [1.43, 2.42, 15.26], [9.24, 2.4, 15.27], [6.67, 2.38, 15.37], [4.05, 2.4, 15.27], [1.36, 4.9, 16.01], [3.98, 4.88, 16.05], [9.29, 4.89, 16.01], [6.66, 4.88, 16.06], [9.35, 7.4, 16.87], [6.63, 7.42, 16.9], [4.02, 7.4, 16.94], [1.32, 7.41, 16.86], [9.33, 1.55, 17.74], [6.64, 1.53, 17.78], [1.34, 1.54, 17.73], [4.01, 1.54, 17.77], [9.31, 4.04, 18.55], [1.34, 4.05, 18.56], [6.65, 4.08, 18.61], [3.98, 4.08, 18.61], [1.35, 6.57, 19.43], [9.31, 6.58, 19.41], [6.68, 6.58, 19.44], [3.98, 6.57, 19.45], [9.32, 0.68, 20.21], [1.35, 0.66, 20.24], [6.64, 0.71, 20.29], [4.01, 0.71, 20.3], [1.28, 3.15, 21.06], [9.34, 3.17, 21.09], [3.93, 3.24, 21.1], [6.7, 3.24, 21.11], [1.32, 5.75, 21.85], [6.73, 5.71, 21.89], [9.33, 5.72, 21.91], [3.96, 5.66, 22.05], [6.66, 8.31, 22.75], [4.03, 8.32, 22.78], [5.31, 1.78, 2.72], [10.6, 1.85, 2.8], [2.65, 7.72, 3.63], [8.01, 7.73, 3.67], [10.6, 5.2, 4.45], [5.3, 5.16, 4.56], [7.97, 2.67, 5.33], [2.64, 2.66, 5.34], [10.62, 0.15, 6.21], [5.31, 0.16, 6.19], [2.61, 6.06, 7.02], [7.99, 6.06, 7.04], [-0.02, 3.55, 7.88], [5.3, 3.52, 7.82], [2.62, 0.98, 8.76], [7.97, 0.98, 8.8], [-0.03, 6.93, 9.74], [5.32, 6.89, 9.58], [7.91, 4.32, 10.37], [2.68, 4.38, 10.35], [5.23, 2.02, 11.19], [10.63, 2.03, 11.37], [7.84, 7.44, 12.48], [2.76, 7.54, 12.49], [5.48, 1.72, 13.62], [2.72, 3.99, 14.18], [7.89, 3.94, 14.18], [5.32, 6.56, 15.18], [-0.01, 6.57, 15.02], [7.99, 0.68, 16.09], [2.7, 0.69, 16.06], [0.02, 3.24, 16.84], [5.32, 3.24, 16.95], [2.65, 5.74, 17.7], [8.0, 5.74, 17.7], [0.03, 8.25, 18.54], [5.33, 8.25, 18.61], [7.99, 2.38, 19.43], [2.66, 2.36, 19.42], [10.62, 4.87, 20.22], [5.32, 4.89, 20.32], [8.03, 7.46, 21.15], [2.67, 7.44, 21.17], [10.63, 1.36, 21.96], [5.32, 1.63, 22.04], [2.46, 4.04, 22.77], [10.61, -0.65, 12.43]], "top_of_the_easiest_route_A": [[3.66, 7.07, 0.01], [0.06, 6.96, 0.96], [9.3, 2.71, 1.14], [1.3, 2.67, 1.15], [3.94, 2.69, 1.15], [6.72, 2.5, 1.17], [1.42, 0.26, 1.95], [9.24, 0.24, 1.96], [4.04, 0.05, 1.97], [6.64, 0.03, 1.98], [1.36, 8.12, 22.98], [9.35, 8.11, 22.99], [9.25, 2.19, 23.51], [1.4, 2.17, 23.52], [6.73, 2.35, 23.58], [3.94, 2.54, 23.59], [6.38, 4.64, 24.62], [8.87, 5.31, 24.75], [1.8, 5.15, 24.79], [7.25, 7.15, 24.79], [2.72, 0.79, 0.03], [8.02, 0.85, 0.06], [5.47, 6.51, 1.22], [7.83, 4.4, 1.83], [2.63, 4.32, 1.97], [8.08, 4.06, 22.85], [5.45, 6.57, 23.54], [0.08, 6.29, 23.7], [10.61, 3.74, 24.37], [4.04, 4.79, 24.64], [9.27, 5.98, 2.78], [1.35, 5.98, 2.82], [3.96, 5.96, 2.85], [6.69, 6.0, 2.98], [9.24, 3.51, 3.6], [6.63, 3.45, 3.65], [1.34, 3.48, 3.65], [3.97, 3.44, 3.66], [1.29, 0.93, 4.5], [4.0, 0.94, 4.5], [6.62, 0.94, 4.49], [9.34, 0.94, 4.5], [1.33, 6.82, 5.32], [3.97, 6.83, 5.31], [9.3, 6.82, 5.35], [6.64, 6.83, 5.34], [1.31, 4.3, 6.15], [9.32, 4.28, 6.14], [3.96, 4.28, 6.15], [6.64, 4.28, 6.13], [9.3, 1.74, 7.0], [1.33, 1.74, 7.02], [3.93, 1.71, 7.03], [6.69, 1.71, 7.01], [1.27, 7.56, 7.9], [9.31, 7.6, 7.89], [4.01, 7.6, 7.87], [6.64, 7.63, 7.89], [9.22, 5.08, 8.58], [1.44, 5.08, 8.65], [6.63, 5.07, 8.61], [3.98, 5.07, 8.67], [9.44, 2.44, 9.38], [3.98, 2.55, 9.44], [1.45, 2.54, 9.49], [6.5, 2.56, 9.37], [4.01, 0.01, 10.36], [6.63, -0.06, 10.42], [9.34, -0.03, 10.56], [1.22, -0.05, 10.46], [1.45, 5.97, 11.15], [9.04, 5.94, 11.12], [3.94, 5.98, 11.18], [6.71, 5.56, 11.14], [4.3, 3.79, 12.44], [1.93, 3.17, 12.47], [8.86, 3.5, 12.72], [3.42, 1.25, 12.35], [7.03, 1.2, 12.44], [10.62, 1.81, 13.16], [1.35, 5.85, 13.56], [9.22, 5.93, 13.63], [6.63, 5.81, 13.6], [3.92, 6.01, 13.6], [9.25, 8.38, 14.26], [1.37, 8.36, 14.26], [6.6, 8.39, 14.43], [3.98, 8.43, 14.4], [1.36, 2.56, 15.17], [9.29, 2.56, 15.21], [6.63, 2.57, 15.24], [3.97, 2.54, 15.33], [1.36, 5.03, 16.05], [4.0, 5.02, 16.09], [9.32, 5.07, 16.13], [6.6, 5.06, 16.15], [9.31, 7.53, 16.88], [6.66, 7.55, 16.9], [3.97, 7.55, 16.92], [1.33, 7.51, 16.88], [9.32, 1.65, 17.73], [6.66, 1.64, 17.72], [1.32, 1.64, 17.73], [3.97, 1.62, 17.73], [9.28, 4.14, 18.55], [1.35, 4.14, 18.56], [6.66, 4.17, 18.62], [3.97, 4.16, 18.63], [1.33, 6.65, 19.44], [9.32, 6.66, 19.44], [6.64, 6.67, 19.48], [4.0, 6.66, 19.47], [9.3, 0.76, 20.22], [1.36, 0.73, 20.24], [6.65, 0.78, 20.28], [4.0, 0.77, 20.3], [1.27, 3.19, 21.06], [9.34, 3.21, 21.09], [3.93, 3.28, 21.11], [6.68, 3.28, 21.12], [1.33, 5.78, 21.85], [6.75, 5.74, 21.9], [9.32, 5.75, 21.92], [3.94, 5.7, 22.05], [6.65, 8.33, 22.76], [4.03, 8.34, 22.79], [5.32, 1.76, 2.72], [10.61, 1.84, 2.81], [2.65, 7.7, 3.62], [8.01, 7.7, 3.67], [10.6, 5.15, 4.45], [5.3, 5.12, 4.5], [7.99, 2.6, 5.32], [2.63, 2.6, 5.34], [10.62, 0.07, 6.21], [5.32, 0.08, 6.2], [2.67, 5.97, 7.0], [7.95, 5.96, 7.01], [0.02, 3.47, 7.92], [5.3, 3.42, 7.77], [2.58, 0.79, 8.77], [8.03, 0.86, 8.85], [-0.06, 6.53, 9.59], [5.35, 6.67, 9.63], [2.71, 4.2, 10.43], [5.31, 1.8, 11.14], [7.98, 2.47, 10.94], [6.53, 3.67, 12.52], [7.99, 7.54, 12.45], [2.56, 7.57, 12.36], [5.23, 1.76, 13.62], [2.73, 4.21, 14.32], [7.98, 4.28, 14.53], [5.29, 6.73, 15.18], [0.02, 6.74, 15.12], [8.02, 0.82, 15.98], [2.59, 0.81, 16.0], [0.03, 3.34, 16.85], [5.31, 3.34, 16.97], [2.67, 5.86, 17.75], [7.97, 5.88, 17.78], [0.01, 8.34, 18.56], [5.32, 8.36, 18.59], [7.98, 2.45, 19.42], [2.66, 2.43, 19.42], [10.62, 4.92, 20.22], [5.31, 4.96, 20.33], [8.03, 7.51, 21.16], [2.67, 7.49, 21.17], [10.63, 1.38, 21.96], [5.32, 1.65, 22.03], [2.46, 4.05, 22.78], [-0.02, 3.9, 11.04]]}, "notes_on_the_results": {"doubts": ["For Mo in place of Co, with one Co vacancy, at the boundary: its lowest form has an atom on another element's site, and might come apart. Such forms weren't sought systematically, so other cells may have one that was missed. In r²SCAN, at the relaxations' settings, it lies 1.02 eV under the lowest relaxed form with none, from which its barriers would be that much lower. The relaxed hops of its routes don't pass that form, so its barriers assume equilibrium between the forms, and leaving it may take more.", "For Mo in place of Co, with one Co vacancy, at the boundary: its route along [001] passes a form with an atom on another element's site, and such routes weren't sought systematically.", "For Mo in place of Co, with one Co vacancy, at the boundary: its route along [1-30] passes a form with an atom on another element's site, and such routes weren't sought systematically.", "For Mo in place of Co, with one Co vacancy, in the perfect crystal: its route in any direction passes a form with an atom on another element's site, and such routes weren't sought systematically."]}, "run_times": ["search for forms and paths on the learned potential PET-MAD, 4 runs (173 atoms): 46 to 17,085 s each on 16 vCPUs (AMD EPYC, AMD EPYC 9755).", "r²SCAN relaxations of forms, paths and saddles in the DFT code, 30 runs (173 atoms): 11 to 217 s each on one H100.", "force constants on the learned potential PET-MAD, from which DFT's optimiser starts, 23 runs (173 atoms): 54 to 486 s each on 8 vCPUs (AMD EPYC, AMD EPYC 9755, Intel Xeon).", "search for forms and paths on the learned potential PET-MAD, 26 runs (95 to 173 atoms): 3 to 2,373 s each on 8 vCPUs (AMD EPYC, AMD EPYC 9755, Intel Xeon).", "r²SCAN single point, with a search for lower electronic states, in the DFT code, 13 runs (95 to 173 atoms): 39 to 78 s each on one H100.", "PBEsol stresses of the perfect crystal, for its lattice, in the DFT code (3 atoms): 6 s on 16 vCPUs (AMD EPYC).", "PBEsol single point, with a search for lower electronic states, in the DFT code, 4 runs (173 atoms): 21 to 23 s each on one H100.", "RPBE stresses of the perfect crystal, for its lattice, in the DFT code (3 atoms): 6 s on 16 vCPUs (AMD EPYC).", "RPBE single point, with a search for lower electronic states, in the DFT code, 4 runs (173 atoms): 23 to 31 s each on one H100.", "r²SCAN single point, with a search for lower electronic states, in the DFT code (174 atoms): 42 s on one H200.", "PBEsol single point, with a search for lower electronic states, in the DFT code (174 atoms): 25 s on one H200.", "RPBE single point, with a search for lower electronic states, in the DFT code (174 atoms): 19 s on one H200.", "r²SCAN relaxations of forms, paths and saddles in the DFT code, 15 runs (95 atoms): 106 to 472 s each on 8 vCPUs (AMD EPYC 9755).", "r²SCAN single point, with a search for lower electronic states, in the DFT code, 8 runs (95 to 96 atoms): 340 to 695 s each on 8 vCPUs (AMD EPYC, AMD EPYC 9755).", "r²SCAN single point, with a search for lower electronic states, in the DFT code, in which at least one calculation stopped for want of memory (95 atoms): 692 s on 8 vCPUs (AMD EPYC 9755).", "PBEsol single point, with a search for lower electronic states, in the DFT code, 3 runs (95 to 96 atoms): 149 to 236 s each on 8 vCPUs (AMD EPYC, AMD EPYC 9755).", "RPBE single point, with a search for lower electronic states, in the DFT code, 3 runs (95 to 96 atoms): 137 to 369 s each on 8 vCPUs (AMD EPYC, AMD EPYC 9755)."]}